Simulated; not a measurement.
{"formula": "Ca7Sb3N2", "space_group": "I4/mmm", "property": "optical response and colour of a metal", "method": {"name": "r²SCAN+rVV10", "program": "dft", "known_error": "In our tests on 21 metals, its reflectance near 633 nm missed the measured one by 4 percentage points in the median, but by 19 to 28 in copper, TiN and AuAl₂, and in an earlier test by 38 in VN."}, "notes": ["The spectrum is that of independent particles, without local fields or spin–orbit coupling. The free electrons' damping isn't calculated, but taken as 0.1 eV. The transitions between bands are smeared by 0.1 eV, and their lifetimes, which would smooth peaks and dips, are left out.", "A reflectance is a flat surface's at normal incidence, and the colour is that of its mirror reflection in daylight. They and ε are means over polarisations. The film is free-standing and has that mean ε, and the sunlight is AM1.5G. The sphere is far smaller than the wavelength, and a value for a range is a mean over photon energy.", "The lowest plasmon is taken as the first energy at which ε₁ rises through zero with an ε₂ under 2, or under 5 if that zero is sharp. The strongest peak of energy loss can lie far higher. Over 8 eV ε₁ often grazes zero, so the plasmon can be many eV wide, and another zero could have counted. Its energy hasn't been tested against measurement."], "structure": {"cell": {"a": 4.789, "c": 25.586}, "sites": [["Ca", "2a", 0, 0, 0], ["Ca", "4e", 0, 0, 0.1936], ["Ca", "8g", 0, 0.5, 0.0956], ["Sb", "2b", 0, 0, 0.5], ["Sb", "4e", 0, 0, 0.3185], ["N", "4e", 0, 0, 0.0952]], "relaxed_in": "r²SCAN+rVV10", "starting_structure": "a calculated one from the Alexandria database"}, "values": {"unscreened_plasma_energy_of_free_electrons_eV": 2.06, "least_unscreened_plasma_energy_over_polarisations_eV": 1.41, "polarisation_of_plasmon_and_onset": "across c", "lowest_plasmon_eV": 13.1, "interband_onset_eV": null, "reflectance_percent": {"450 nm": 29, "550 nm": 22, "633 nm": 18, "650 nm": 17}, "permittivity_at_633_nm": {"ε1": 6.2, "ε2": 0.26}, "interband_ε2": {"0.5 eV": 17, "0.75 eV": 10, "1 eV": 3.1, "1.25 eV": 2.6, "1.5 eV": 0.68, "2 eV": 0.26, "3 eV": 5.1, "5 eV": 11}, "colour_CIELAB": {"L*": 54, "a*": -2, "b*": -11, "C*": 11}, "sunlight_absorbed_by_an_opaque_piece_percent": 74, "daylight_through_a_10_nm_film_percent": 81, "width_of_hyperbolic_range_eV": 0.0, "absorption_of_a_small_sphere_in_water_um2_per_um3": {"400 to 700 nm": 2.8, "700 to 1350 nm": 11}, "mean_interband_ε2_from_800_to_2500_nm": 6.4}, "ground_state": {"method": "r²SCAN+rVV10", "program": "dft", "energy_above_hull_meV_per_atom": 29, "magnetic_order": "none"}, "notes_on_the_results": {"notes": ["The free electrons' plasma energy is 2.06 eV (2.3 across c and 1.4 along c). The plasmon is given for light polarised across c, where the crystal conducts best. That polarisation's ε₁ first rises through zero at 1.09 eV, but with an ε₂ of 3.4 that is too damped to count as a plasmon. With such a loss a zero counts only if its width is under a fifth of its energy, and this one's width is 0.54 eV. The lowest zero that is sharp, or has little loss, is the plasmon at 13.10 eV. By axis, the lowest plasmons are: none under 8 eV (a zero at 1.09 eV is too damped) across c and 5.92 eV (a zero at 0.23 eV is too damped) along c.", "Up to 8 eV, the mean ε₂ of the transitions between bands has a local peak of 12 at 4.6 eV. For light polarised across c, the ε₂ of the transitions between bands is already over 1 at 0.3 eV, the lowest energy that is looked at, so no onset is given. But it falls under 1 higher up. Counting only energies below 5 eV, it stays there longest from 1.43 eV, and that stretch ends at 2.29 eV. A clear window, in which it stays under 1 just above the plasmon, is looked for only where the plasmon lies under 5 eV.", "Between 0.5 and 5 eV, a small sphere of it in water absorbs with its most prominent peak at 1.00 eV, where its cross-section for each volume is 27 μm² per μm³ and ε is −3.2 + 2.9i for the polarisation that absorbs most. By 5 eV that cross-section has risen further, to 46. The sphere's plasmon needs ε₁ near −3.5 and a small ε₂.", "From 5.93 eV to 6.53 eV, ε₁ is negative for one polarisation and positive for another, and that is the widest of several such stretches. But to count as hyperbolic it has to be larger in size than ε₂ in both, and no such range is 0.05 eV wide. Within that stretch it comes nearest at 6.16 eV, where ε is −1.8 + 5.3i across c and 1.8 + 5.3i along c."]}, "run_times": {"this_property": ["r²SCAN+rVV10 single point with independent-particle optics (12 atoms, 243 k-points, 180 bands, k·p interpolation between the k-points): 1.9 min on 4 vCPUs (AMD EPYC)."]}}